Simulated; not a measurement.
{"material": "amorphous Al₀.₆Y₀.₄O₁.₂₉N₀.₁₄ on GaN", "family": "amorphous insulators on GaN and silicon carbide", "design": {"channel": "GaN", "host": "Al", "guest": "Y", "share": 0.4, "nitrogen": 0.1}, "what": "one periodic stack of amorphous Al₀.₆Y₀.₄O₁.₂₉N₀.₁₄ and GaN(0001), with two interfaces", "formula": "Al30Ga120Y20H18N128O72", "method": "Quenched from the melt with the learned potential PET-MAD, and partly relaxed in r²SCAN with the channel's inner planes held. The barriers use this stack's line-up, HSE06 edges for the channel, and dielectric-dependent PBE0 edges for the vibrating glass. The channel is two mirrored halves, whose backs are capped with hydrogen and face each other across a gap.", "check_against_measurements": {"summary": "Barriers for holes were compared with 18 photoemission values from three groups, mostly of simple oxides on GaN. A change of insulator within one group's values was 0.63 eV off, against 1.03 eV for predicting no change, but among the metal oxides alone it was hardly better than predicting no change. Barriers for electrons failed the same check (1.6 eV off, no better than no change), and oxynitrides, the interface's own dipole and the other properties are unchecked.", "properties": {"barrier for holes": {"bar": "missed, with an error in a change of 0.63 eV, where 0.5 was allowed and predicting no change gives 1.03", "least_change_taken_as_resolved": "0.65 eV"}}, "failed": {"barrier for electrons": "an error in a change of 1.63 eV, against a bar of 0.50 and 1.60 for predicting no change"}}, "known_limit": "Against 12 measured cases on GaN and SiC, ten of this method's conduction edges were within about 0.8 eV, as often high as low. MgO's was about 3 eV too low, and that of an oxide of Al and Ti 1.5 eV too high. So a change in the barrier for electrons between insulators was no better than predicting none.", "caveats": ["By our own rule, a cell is partly crystallised if its cations' strongest Bragg peak is over half a perfect crystal's. Glassy ones have 0.15 to 0.4 of it, and some lie between.", "The hybrid's gaps of these glasses can miss those of real films by about 2 eV either way. Silica's is 9.9 eV against a measured 8.9 (Afanas'ev and Stesmans, 2000), and MgO's barriers on GaN are 2.3 eV for holes and 0.1 for electrons, against a measured 1.2 and 2.8 (Supardan and colleagues, 2019)."], "against_photoemission": "This very pair wasn't compared. In the check's Al₂O₃ on GaN, the insulator's conduction edge over the channel's valence edge is 0.13 eV above the median of 3 series of measurements (whose values span 0.8 eV), and the barrier for holes is within 0.1 eV of the median of 2 series of measurements (whose values span 0.8 eV). In the check's Al₀.₆₄Ti₀.₃₆O₁.₆₈ on GaN, the insulator's conduction edge over the channel's valence edge is 1.55 eV above one group's measured value, and the barrier for holes is 0.66 eV above one group's measured value. Nitrogen moves the valence edge, and this design may miss by another amount.", "quench_ps": 13.8, "partly_crystallised": false, "strongest_bragg_peak_of_the_cations": 0.386, "barriers_ev": {"electrons": 1.432, "holes": 1.13}, "r2scan_gap_at_one_k_point_ev": 1.985, "largest_force_left_ev_angstrom": 0.03, "structure_from_learned_potential": {"lattice_angstrom": [[9.567, 5.524, 0.0], [-9.567, 5.524, 0.0], [0.0, 0.0, 46.27]], "sites_fractional": [["Ga", 0.0031, 0.505, 0.6088], ["Ga", 0.1695, 0.8364, 0.6038], ["Ga", 0.0064, 0.0006, 0.6075], ["Ga", 0.1679, 0.3377, 0.605], ["Ga", 0.3355, 0.6693, 0.6044], ["Ga", 0.338, 0.1678, 0.6033], ["Ga", 0.5013, 0.4959, 0.6056], ["Ga", 0.6687, 0.8324, 0.6043], ["Ga", 0.5015, 0.0011, 0.6054], ["Ga", 0.6657, 0.3312, 0.6077], ["Ga", 0.8357, 0.6717, 0.609], ["Ga", 0.8307, 0.1656, 0.6066], ["N", 0.1675, 0.6663, 0.592], ["N", 0.3364, 0.9998, 0.5906], ["N", 0.1684, 0.1691, 0.5926], ["N", 0.3369, 0.5029, 0.5922], ["N", 0.5028, 0.8338, 0.5914], ["N", 0.505, 0.334, 0.591], ["N", 0.668, 0.6641, 0.5928], ["N", 0.8381, 0.0006, 0.5931], ["N", 0.6676, 0.1686, 0.5923], ["N", 0.834, 0.5024, 0.5952], ["N", 0.9998, 0.8334, 0.5925], ["N", 0.9986, 0.3364, 0.5933], ["Ga", 0.1661, 0.6658, 0.55], ["Ga", 0.3341, 0.9998, 0.5492], ["Ga", 0.1663, 0.1665, 0.5502], ["Ga", 0.3342, 0.5004, 0.5499], ["Ga", 0.5004, 0.8336, 0.5496], ["Ga", 0.5015, 0.3337, 0.5496], ["Ga", 0.6672, 0.6658, 0.5504], ["Ga", 0.8345, 0.0006, 0.5505], ["Ga", 0.6669, 0.1675, 0.5503], ["Ga", 0.8334, 0.5004, 0.5516], ["Ga", 0.999, 0.8331, 0.5503], ["Ga", 0.9993, 0.3342, 0.5508], ["N", 0.0, 0.5, 0.5364], ["N", 0.1667, 0.8333, 0.5364], ["N", 0.0, 0.0, 0.5364], ["N", 0.1667, 0.3333, 0.5364], ["N", 0.3333, 0.6667, 0.5364], ["N", 0.3333, 0.1667, 0.5364], ["N", 0.5, 0.5, 0.5364], ["N", 0.6667, 0.8333, 0.5364], ["N", 0.5, 0.0, 0.5364], ["N", 0.6667, 0.3333, 0.5364], ["N", 0.8333, 0.6667, 0.5364], ["N", 0.8333, 0.1667, 0.5364], ["Ga", 0.0, 0.5, 0.4941], ["Ga", 0.1667, 0.8333, 0.4941], ["Ga", 0.0, 0.0, 0.4941], ["Ga", 0.1667, 0.3333, 0.4941], ["Ga", 0.3333, 0.6667, 0.4941], ["Ga", 0.3333, 0.1667, 0.4941], ["Ga", 0.5, 0.5, 0.4941], ["Ga", 0.6667, 0.8333, 0.4941], ["Ga", 0.5, 0.0, 0.4941], ["Ga", 0.6667, 0.3333, 0.4941], ["Ga", 0.8333, 0.6667, 0.4941], ["Ga", 0.8333, 0.1667, 0.4941], ["N", 0.1667, 0.6667, 0.4803], ["N", 0.3333, 1.0, 0.4803], ["N", 0.1667, 0.1667, 0.4803], ["N", 0.3333, 0.5, 0.4803], ["N", 0.5, 0.8333, 0.4803], ["N", 0.5, 0.3333, 0.4803], ["N", 0.6667, 0.6667, 0.4803], ["N", 0.8333, 1.0, 0.4803], ["N", 0.6667, 0.1667, 0.4803], ["N", 0.8333, 0.5, 0.4803], ["N", 0.0, 0.8333, 0.4803], ["N", 1.0, 0.3333, 0.4803], ["Ga", 0.1667, 0.6667, 0.438], ["Ga", 0.3333, 1.0, 0.438], ["Ga", 0.1667, 0.1667, 0.438], ["Ga", 0.3333, 0.5, 0.438], ["Ga", 0.5, 0.8333, 0.438], ["Ga", 0.5, 0.3333, 0.438], ["Ga", 0.6667, 0.6667, 0.438], ["Ga", 0.8333, 1.0, 0.438], ["Ga", 0.6667, 0.1667, 0.438], ["Ga", 0.8333, 0.5, 0.438], ["Ga", 0.0, 0.8333, 0.438], ["Ga", 1.0, 0.3333, 0.438], ["N", 0.0, 0.5, 0.4242], ["N", 0.1667, 0.8333, 0.4242], ["N", 0.0, 0.0, 0.4242], ["N", 0.1667, 0.3333, 0.4242], ["N", 0.3333, 0.6667, 0.4242], ["N", 0.3333, 0.1667, 0.4242], ["N", 0.5, 0.5, 0.4242], ["N", 0.6667, 0.8333, 0.4242], ["N", 0.5, 0.0, 0.4242], ["N", 0.6667, 0.3333, 0.4242], ["N", 0.8333, 0.6667, 0.4242], ["N", 0.8333, 0.1667, 0.4242], ["Ga", 0.0, 0.5, 0.3819], ["Ga", 0.1667, 0.8333, 0.3819], ["Ga", 0.0, 0.0, 0.3819], ["Ga", 0.1667, 0.3333, 0.3819], ["Ga", 0.3333, 0.6667, 0.3819], ["Ga", 0.3333, 0.1667, 0.3819], ["Ga", 0.5, 0.5, 0.3819], ["Ga", 0.6667, 0.8333, 0.3819], ["Ga", 0.5, 0.0, 0.3819], ["Ga", 0.6667, 0.3333, 0.3819], ["Ga", 0.8333, 0.6667, 0.3819], ["Ga", 0.8333, 0.1667, 0.3819], ["N", 0.1667, 0.6667, 0.368], ["N", 0.3333, 1.0, 0.368], ["N", 0.1667, 0.1667, 0.368], ["N", 0.3333, 0.5, 0.368], ["N", 0.5, 0.8333, 0.368], ["N", 0.5, 0.3333, 0.368], ["N", 0.6667, 0.6667, 0.368], ["N", 0.8333, 1.0, 0.368], ["N", 0.6667, 0.1667, 0.368], ["N", 0.8333, 0.5, 0.368], ["N", 0.0, 0.8333, 0.368], ["N", 1.0, 0.3333, 0.368], ["H", 0.3333, 1.0, 0.346], ["H", 0.1667, 0.1667, 0.346], ["H", 0.3333, 0.5, 0.346], ["H", 0.5, 0.8333, 0.346], ["H", 0.6667, 0.6667, 0.346], ["H", 0.6667, 0.1667, 0.346], ["H", 0.8333, 0.5, 0.346], ["H", 0.0, 0.8333, 0.346], ["H", 1.0, 0.3333, 0.346], ["Ga", 0.0009, 0.5057, 0.0002], ["Ga", 0.1587, 0.8289, 0.0003], ["Ga", 0.9931, 0.0006, 0.9995], ["Ga", 0.1752, 0.3354, 0.9959], ["Ga", 0.3301, 0.6656, 0.0014], ["Ga", 0.3322, 0.163, 0.9999], ["Ga", 0.4966, 0.501, 0.9992], ["Ga", 0.6611, 0.8314, 0.0014], ["Ga", 0.4932, 0.9977, 0.0008], ["Ga", 0.667, 0.3329, 0.9987], ["Ga", 0.8327, 0.669, 0.9999], ["Ga", 0.8287, 0.1642, 0.9998], ["N", 0.1654, 0.6668, 0.0151], ["N", 0.3282, 0.9965, 0.0147], ["N", 0.1646, 0.1659, 0.0124], ["N", 0.332, 0.4993, 0.0141], ["N", 0.4959, 0.8335, 0.0147], ["N", 0.4994, 0.3339, 0.0126], ["N", 0.6637, 0.6654, 0.0136], ["N", 0.8282, 0.0001, 0.0144], ["N", 0.6629, 0.1651, 0.0131], ["N", 0.8317, 0.5005, 0.0135], ["N", 0.9954, 0.8356, 0.0143], ["N", 0.0005, 0.3328, 0.011], ["Ga", 0.1668, 0.667, 0.0566], ["Ga", 0.3325, 0.9995, 0.0563], ["Ga", 0.1664, 0.1669, 0.0552], ["Ga", 0.333, 0.4993, 0.056], ["Ga", 0.4994, 0.8334, 0.0565], ["Ga", 0.5001, 0.3336, 0.0554], ["Ga", 0.6663, 0.6662, 0.0559], ["Ga", 0.8331, 0.0002, 0.0563], ["Ga", 0.6663, 0.1666, 0.0558], ["Ga", 0.8332, 0.5001, 0.0558], ["Ga", 0.9995, 0.8339, 0.0561], ["Ga", 0.0011, 0.3334, 0.0548], ["N", 0.0, 0.5, 0.07], ["N", 0.1667, 0.8333, 0.07], ["N", 0.0, 0.0, 0.07], ["N", 0.1667, 0.3333, 0.07], ["N", 0.3333, 0.6667, 0.07], ["N", 0.3333, 0.1667, 0.07], ["N", 0.5, 0.5, 0.07], ["N", 0.6667, 0.8333, 0.07], ["N", 0.5, 0.0, 0.07], ["N", 0.6667, 0.3333, 0.07], ["N", 0.8333, 0.6667, 0.07], ["N", 0.8333, 0.1667, 0.07], ["Ga", 0.0, 0.5, 0.1123], ["Ga", 0.1667, 0.8333, 0.1123], ["Ga", 0.0, 0.0, 0.1123], ["Ga", 0.1667, 0.3333, 0.1123], ["Ga", 0.3333, 0.6667, 0.1123], ["Ga", 0.3333, 0.1667, 0.1123], ["Ga", 0.5, 0.5, 0.1123], ["Ga", 0.6667, 0.8333, 0.1123], ["Ga", 0.5, 0.0, 0.1123], ["Ga", 0.6667, 0.3333, 0.1123], ["Ga", 0.8333, 0.6667, 0.1123], ["Ga", 0.8333, 0.1667, 0.1123], ["N", 0.1667, 0.6667, 0.1261], ["N", 0.3333, 1.0, 0.1261], ["N", 0.1667, 0.1667, 0.1261], ["N", 0.3333, 0.5, 0.1261], ["N", 0.5, 0.8333, 0.1261], ["N", 0.5, 0.3333, 0.1261], ["N", 0.6667, 0.6667, 0.1261], ["N", 0.8333, 1.0, 0.1261], ["N", 0.6667, 0.1667, 0.1261], ["N", 0.8333, 0.5, 0.1261], ["N", 0.0, 0.8333, 0.1261], ["N", 1.0, 0.3333, 0.1261], ["Ga", 0.1667, 0.6667, 0.1684], ["Ga", 0.3333, 1.0, 0.1684], ["Ga", 0.1667, 0.1667, 0.1684], ["Ga", 0.3333, 0.5, 0.1684], ["Ga", 0.5, 0.8333, 0.1684], ["Ga", 0.5, 0.3333, 0.1684], ["Ga", 0.6667, 0.6667, 0.1684], ["Ga", 0.8333, 1.0, 0.1684], ["Ga", 0.6667, 0.1667, 0.1684], ["Ga", 0.8333, 0.5, 0.1684], ["Ga", 0.0, 0.8333, 0.1684], ["Ga", 1.0, 0.3333, 0.1684], ["N", 0.0, 0.5, 0.1822], ["N", 0.1667, 0.8333, 0.1822], ["N", 0.0, 0.0, 0.1822], ["N", 0.1667, 0.3333, 0.1822], ["N", 0.3333, 0.6667, 0.1822], ["N", 0.3333, 0.1667, 0.1822], ["N", 0.5, 0.5, 0.1822], ["N", 0.6667, 0.8333, 0.1822], ["N", 0.5, 0.0, 0.1822], ["N", 0.6667, 0.3333, 0.1822], ["N", 0.8333, 0.6667, 0.1822], ["N", 0.8333, 0.1667, 0.1822], ["Ga", 0.0, 0.5, 0.2245], ["Ga", 0.1667, 0.8333, 0.2245], ["Ga", 0.0, 0.0, 0.2245], ["Ga", 0.1667, 0.3333, 0.2245], ["Ga", 0.3333, 0.6667, 0.2245], ["Ga", 0.3333, 0.1667, 0.2245], ["Ga", 0.5, 0.5, 0.2245], ["Ga", 0.6667, 0.8333, 0.2245], ["Ga", 0.5, 0.0, 0.2245], ["Ga", 0.6667, 0.3333, 0.2245], ["Ga", 0.8333, 0.6667, 0.2245], ["Ga", 0.8333, 0.1667, 0.2245], ["N", 0.1667, 0.6667, 0.2384], ["N", 0.3333, 1.0, 0.2384], ["N", 0.1667, 0.1667, 0.2384], ["N", 0.3333, 0.5, 0.2384], ["N", 0.5, 0.8333, 0.2384], ["N", 0.5, 0.3333, 0.2384], ["N", 0.6667, 0.6667, 0.2384], ["N", 0.8333, 1.0, 0.2384], ["N", 0.6667, 0.1667, 0.2384], ["N", 0.8333, 0.5, 0.2384], ["N", 0.0, 0.8333, 0.2384], ["N", 1.0, 0.3333, 0.2384], ["H", 0.3333, 1.0, 0.2604], ["H", 0.1667, 0.1667, 0.2604], ["H", 0.3333, 0.5, 0.2604], ["H", 0.5, 0.8333, 0.2604], ["H", 0.6667, 0.6667, 0.2604], ["H", 0.6667, 0.1667, 0.2604], ["H", 0.8333, 0.5, 0.2604], ["H", 0.0, 0.8333, 0.2604], ["H", 1.0, 0.3333, 0.2604], ["O", 0.2225, 0.7636, 0.6949], ["O", 0.6379, 0.2163, 0.8742], ["O", 0.8396, 0.9708, 0.6901], ["O", 0.9501, 0.9923, 0.9599], ["Al", 0.1371, 0.6761, 0.9377], ["O", 0.6533, 0.3241, 0.6487], ["O", 0.5988, 0.0967, 0.7962], ["O", 0.2877, 0.047, 0.7893], ["N", 0.8017, 0.1681, 0.7407], ["N", 0.2051, 0.3537, 0.955], ["N", 0.3363, 0.4273, 0.8984], ["Y", 0.379, 0.7666, 0.7239], ["Al", 0.8188, 0.2992, 0.8694], ["O", 0.6781, 0.3315, 0.9588], ["Al", 0.7373, 0.8753, 0.7218], ["N", 0.5683, 0.2406, 0.7464], ["Al", 0.0542, 0.5385, 0.8815], ["Y", 0.8262, 0.5081, 0.677], ["O", 0.8498, 0.335, 0.691], ["Al", 0.3562, 0.5261, 0.9394], ["O", 0.2399, 0.0816, 0.727], ["Al", 0.3252, 0.4246, 0.6644], ["Y", 0.2294, 0.0127, 0.6733], ["O", 0.2127, 0.9971, 0.9142], ["Al", 0.7906, 0.9886, 0.943], ["O", 0.8071, 0.5264, 0.7293], ["O", 0.5092, 0.6192, 0.8546], ["O", 0.0893, 0.2793, 0.7681], ["O", 0.0198, 0.7007, 0.7727], ["O", 0.5027, 0.3085, 0.9065], ["O", 0.3981, 0.559, 0.6904], ["O", 0.3157, 0.8202, 0.9189], ["O", 0.4518, 0.828, 0.8701], ["O", 0.8513, 0.0962, 0.7975], ["O", 0.848, 0.96, 0.9084], ["O", 0.8832, 0.9514, 0.7482], ["O", 0.0923, 0.8396, 0.8455], ["Al", 0.5099, 0.4995, 0.8824], ["Y", 0.8683, 0.6784, 0.8657], ["Y", 0.0234, 0.2987, 0.8203], ["O", 0.0281, 0.6839, 0.9037], ["Al", 0.9103, 0.1184, 0.7612], ["O", 0.8302, 0.6935, 0.6495], ["O", 0.4544, 0.1278, 0.6909], ["Al", 0.4126, 0.9917, 0.7863], ["N", 0.1445, 0.8207, 0.96], ["O", 0.1704, 0.3567, 0.6447], ["O", 0.5537, 0.8894, 0.6944], ["O", 0.0241, 0.5559, 0.6483], ["Al", 0.4888, 0.8354, 0.9426], ["Y", 0.097, 0.9252, 0.7604], ["O", 0.4934, 0.5093, 0.9583], ["O", 0.7569, 0.6491, 0.8237], ["O", 0.5293, 0.4025, 0.8503], ["O", 0.6301, 0.9716, 0.9189], ["Y", 0.2693, 0.2244, 0.925], ["Al", 0.7933, 0.8201, 0.6667], ["Al", 0.7026, 0.2238, 0.766], ["Al", 0.1462, 0.4655, 0.766], ["Al", 0.5502, 0.5626, 0.7034], ["Al", 0.9371, 0.3192, 0.7209], ["Al", 0.7088, 0.0637, 0.8213], ["O", 0.3373, 0.1358, 0.9605], ["O", 0.0747, 0.2888, 0.7092], ["O", 0.6273, 0.882, 0.8238], ["Al", 0.329, 0.6934, 0.8942], ["O", 0.4709, 0.4451, 0.6443], ["O", 0.6458, 0.8504, 0.962], ["O", 0.1886, 0.2682, 0.8371], ["Al", 0.4894, 0.6053, 0.7611], ["O", 0.822, 0.1556, 0.9576], ["O", 0.314, 0.5651, 0.752], ["N", 0.8355, 0.1554, 0.8523], ["O", 0.5054, 0.5986, 0.7985], ["O", 0.3882, 0.9465, 0.7477], ["Al", 0.9145, 0.5302, 0.7578], ["Al", 0.918, 0.0648, 0.8758], ["Al", 0.5056, 0.2535, 0.8702], ["O", 0.0244, 0.5262, 0.9602], ["O", 0.829, 0.6732, 0.9599], ["Al", 0.4849, 0.2977, 0.6654], ["O", 0.8244, 0.158, 0.646], ["Y", 0.0125, 0.3474, 0.94], ["O", 0.0188, 0.9977, 0.6482], ["O", 0.3394, 0.6952, 0.6455], ["O", 0.4616, 0.6903, 0.9162], ["O", 0.0806, 0.4031, 0.8644], ["Y", 0.6619, 0.5018, 0.9367], ["O", 0.5985, 0.4316, 0.6924], ["O", 0.5849, 0.7753, 0.7451], ["O", 0.0206, 0.9745, 0.7968], ["O", 0.9029, 0.488, 0.8578], ["O", 0.6517, 0.8106, 0.6448], ["N", 0.6915, 0.627, 0.8954], ["Y", 0.2641, 0.3045, 0.7292], ["Y", 0.1012, 0.6852, 0.8157], ["Y", 0.6428, 0.8181, 0.8846], ["O", 0.5236, 0.9841, 0.6441], ["Y", 0.9972, 0.1699, 0.6691], ["O", 0.3461, 0.6719, 0.9613], ["Al", 0.6224, 0.4103, 0.7328], ["O", 0.085, 0.1754, 0.8911], ["O", 0.3073, 0.2752, 0.6841], ["Al", 0.1869, 0.7008, 0.6596], ["Y", 0.2628, 0.8991, 0.8776], ["O", 0.1854, 0.8448, 0.6433], ["O", 0.8723, 0.9106, 0.8547], ["Y", 0.4109, 0.7166, 0.8282], ["O", 0.1664, 0.5562, 0.913], ["Al", 0.1916, 0.3369, 0.8731], ["Al", 0.4179, 0.104, 0.7293], ["Y", 0.6513, 0.1797, 0.9258], ["Y", 0.8056, 0.86, 0.8084], ["O", 0.4681, 0.9823, 0.9593], ["Al", 0.3013, 0.9688, 0.9458], ["O", 0.1449, 0.5176, 0.8018], ["O", 0.2065, 0.6716, 0.8619], ["Y", 0.9817, 0.8436, 0.9337], ["O", 0.7067, 0.7213, 0.6993], ["O", 0.3566, 0.1047, 0.8578], ["O", 0.0328, 0.4816, 0.7411], ["O", 0.8672, 0.3292, 0.9061], ["N", 0.5016, 0.4767, 0.7393], ["O", 0.325, 0.8285, 0.8047], ["Al", 0.5755, 0.5502, 0.8276], ["O", 0.3625, 0.1577, 0.6418], ["Al", 0.5102, 0.8296, 0.6584], ["Y", 0.6604, 0.1301, 0.6794], ["Y", 0.1865, 0.0698, 0.8281], ["O", 0.8288, 0.3881, 0.7817]]}, "structure_after_r2scan": {"lattice_angstrom": [[9.567, 5.524, 0.0], [-9.567, 5.524, 0.0], [0.0, 0.0, 46.27]], "sites_fractional": [["Ga", 0.0019, 0.5047, 0.6087], ["Ga", 0.1698, 0.8369, 0.605], ["Ga", 0.0093, 0.0034, 0.6078], ["Ga", 0.1677, 0.3374, 0.6057], ["Ga", 0.3345, 0.6691, 0.6046], ["Ga", 0.3383, 0.1685, 0.6036], ["Ga", 0.5004, 0.4955, 0.6064], ["Ga", 0.6674, 0.8314, 0.6047], ["Ga", 0.5011, 0.001, 0.6055], ["Ga", 0.6657, 0.3315, 0.608], ["Ga", 0.8353, 0.6722, 0.6095], ["Ga", 0.83, 0.165, 0.607], ["N", 0.167, 0.667, 0.5922], ["N", 0.3358, 0.9997, 0.591], ["N", 0.1701, 0.1711, 0.5923], ["N", 0.3364, 0.5028, 0.5926], ["N", 0.5024, 0.8336, 0.5915], ["N", 0.5054, 0.335, 0.5913], ["N", 0.6674, 0.6638, 0.5931], ["N", 0.8379, 0.9996, 0.5936], ["N", 0.6673, 0.1687, 0.5924], ["N", 0.8334, 0.5029, 0.5952], ["N", 0.0005, 0.8342, 0.5931], ["N", 0.9984, 0.336, 0.5936], ["Ga", 0.1661, 0.6662, 0.5502], ["Ga", 0.3339, 0.9996, 0.5495], ["Ga", 0.1666, 0.167, 0.5502], ["Ga", 0.3341, 0.5003, 0.5502], ["Ga", 0.5003, 0.8336, 0.5497], ["Ga", 0.5016, 0.3339, 0.5499], ["Ga", 0.6671, 0.6657, 0.5507], ["Ga", 0.8346, 0.0004, 0.5508], ["Ga", 0.6668, 0.1675, 0.5504], ["Ga", 0.8332, 0.5006, 0.5517], ["Ga", 0.9993, 0.8332, 0.5507], ["Ga", 0.9995, 0.3342, 0.551], ["N", 0.0, 0.5, 0.5364], ["N", 0.1667, 0.8333, 0.5364], ["N", 0.0, 0.0, 0.5364], ["N", 0.1667, 0.3333, 0.5364], ["N", 0.3333, 0.6667, 0.5364], ["N", 0.3333, 0.1667, 0.5364], ["N", 0.5, 0.5, 0.5364], ["N", 0.6667, 0.8333, 0.5364], ["N", 0.5, 0.0, 0.5364], ["N", 0.6667, 0.3333, 0.5364], ["N", 0.8333, 0.6667, 0.5364], ["N", 0.8333, 0.1667, 0.5364], ["Ga", 0.0, 0.5, 0.4941], ["Ga", 0.1667, 0.8333, 0.4941], ["Ga", 0.0, 0.0, 0.4941], ["Ga", 0.1667, 0.3333, 0.4941], ["Ga", 0.3333, 0.6667, 0.4941], ["Ga", 0.3333, 0.1667, 0.4941], ["Ga", 0.5, 0.5, 0.4941], ["Ga", 0.6667, 0.8333, 0.4941], ["Ga", 0.5, 0.0, 0.4941], ["Ga", 0.6667, 0.3333, 0.4941], ["Ga", 0.8333, 0.6667, 0.4941], ["Ga", 0.8333, 0.1667, 0.4941], ["N", 0.1667, 0.6667, 0.4803], ["N", 0.3333, 1.0, 0.4803], ["N", 0.1667, 0.1667, 0.4803], ["N", 0.3333, 0.5, 0.4803], ["N", 0.5, 0.8333, 0.4803], ["N", 0.5, 0.3333, 0.4803], ["N", 0.6667, 0.6667, 0.4803], ["N", 0.8333, 1.0, 0.4803], ["N", 0.6667, 0.1667, 0.4803], ["N", 0.8333, 0.5, 0.4803], ["N", 0.0, 0.8333, 0.4803], ["N", 1.0, 0.3333, 0.4803], ["Ga", 0.1667, 0.6667, 0.438], ["Ga", 0.3333, 1.0, 0.438], ["Ga", 0.1667, 0.1667, 0.438], ["Ga", 0.3333, 0.5, 0.438], ["Ga", 0.5, 0.8333, 0.438], ["Ga", 0.5, 0.3333, 0.438], ["Ga", 0.6667, 0.6667, 0.438], ["Ga", 0.8333, 1.0, 0.438], ["Ga", 0.6667, 0.1667, 0.438], ["Ga", 0.8333, 0.5, 0.438], ["Ga", 0.0, 0.8333, 0.438], ["Ga", 1.0, 0.3333, 0.438], ["N", 0.0, 0.5, 0.4242], ["N", 0.1667, 0.8333, 0.4242], ["N", 0.0, 0.0, 0.4242], ["N", 0.1667, 0.3333, 0.4242], ["N", 0.3333, 0.6667, 0.4242], ["N", 0.3333, 0.1667, 0.4242], ["N", 0.5, 0.5, 0.4242], ["N", 0.6667, 0.8333, 0.4242], ["N", 0.5, 0.0, 0.4242], ["N", 0.6667, 0.3333, 0.4242], ["N", 0.8333, 0.6667, 0.4242], ["N", 0.8333, 0.1667, 0.4242], ["Ga", 0.0, 0.5, 0.3819], ["Ga", 0.1667, 0.8333, 0.3819], ["Ga", 0.0, 0.0, 0.3819], ["Ga", 0.1667, 0.3333, 0.3819], ["Ga", 0.3333, 0.6667, 0.3819], ["Ga", 0.3333, 0.1667, 0.3819], ["Ga", 0.5, 0.5, 0.3819], ["Ga", 0.6667, 0.8333, 0.3819], ["Ga", 0.5, 0.0, 0.3819], ["Ga", 0.6667, 0.3333, 0.3819], ["Ga", 0.8333, 0.6667, 0.3819], ["Ga", 0.8333, 0.1667, 0.3819], ["N", 0.1667, 0.6667, 0.368], ["N", 0.3333, 1.0, 0.368], ["N", 0.1667, 0.1667, 0.368], ["N", 0.3333, 0.5, 0.368], ["N", 0.5, 0.8333, 0.368], ["N", 0.5, 0.3333, 0.368], ["N", 0.6667, 0.6667, 0.368], ["N", 0.8333, 1.0, 0.368], ["N", 0.6667, 0.1667, 0.368], ["N", 0.8333, 0.5, 0.368], ["N", 0.0, 0.8333, 0.368], ["N", 1.0, 0.3333, 0.368], ["H", 0.3333, 1.0, 0.346], ["H", 0.1667, 0.1667, 0.346], ["H", 0.3333, 0.5, 0.346], ["H", 0.5, 0.8333, 0.346], ["H", 0.6667, 0.6667, 0.346], ["H", 0.6667, 0.1667, 0.346], ["H", 0.8333, 0.5, 0.346], ["H", 0.0, 0.8333, 0.346], ["H", 1.0, 0.3333, 0.346], ["Ga", 0.0016, 0.5028, 0.9998], ["Ga", 0.1594, 0.8275, 0.0006], ["Ga", 0.9937, 0.9996, 0.9996], ["Ga", 0.1764, 0.3354, 0.9968], ["Ga", 0.3312, 0.665, 0.0016], ["Ga", 0.3321, 0.1616, 0.0001], ["Ga", 0.4974, 0.5005, 0.9994], ["Ga", 0.6619, 0.8313, 0.0016], ["Ga", 0.4941, 0.9971, 0.0006], ["Ga", 0.6667, 0.3318, 0.9987], ["Ga", 0.8333, 0.6682, 0.0002], ["Ga", 0.8308, 0.1643, 0.9995], ["N", 0.1655, 0.6648, 0.0151], ["N", 0.3295, 0.9956, 0.0147], ["N", 0.165, 0.1645, 0.0127], ["N", 0.3341, 0.4999, 0.0145], ["N", 0.4968, 0.8336, 0.0148], ["N", 0.4995, 0.333, 0.0126], ["N", 0.6647, 0.6654, 0.0137], ["N", 0.8293, 0.0001, 0.0143], ["N", 0.6644, 0.1644, 0.0128], ["N", 0.8326, 0.4992, 0.0133], ["N", 0.9962, 0.835, 0.0143], ["N", 0.001, 0.3314, 0.0116], ["Ga", 0.1666, 0.6666, 0.0565], ["Ga", 0.3327, 0.9993, 0.0563], ["Ga", 0.1663, 0.1666, 0.0552], ["Ga", 0.3333, 0.4995, 0.0561], ["Ga", 0.4993, 0.8335, 0.0565], ["Ga", 0.5001, 0.3336, 0.0554], ["Ga", 0.6663, 0.6662, 0.056], ["Ga", 0.8333, 0.0004, 0.0562], ["Ga", 0.6665, 0.1664, 0.0557], ["Ga", 0.8334, 0.5, 0.0556], ["Ga", 0.9996, 0.8339, 0.0561], ["Ga", 0.001, 0.3332, 0.0549], ["N", 0.0, 0.5, 0.07], ["N", 0.1667, 0.8333, 0.07], ["N", 0.0, 0.0, 0.07], ["N", 0.1667, 0.3333, 0.07], ["N", 0.3333, 0.6667, 0.07], ["N", 0.3333, 0.1667, 0.07], ["N", 0.5, 0.5, 0.07], ["N", 0.6667, 0.8333, 0.07], ["N", 0.5, 0.0, 0.07], ["N", 0.6667, 0.3333, 0.07], ["N", 0.8333, 0.6667, 0.07], ["N", 0.8333, 0.1667, 0.07], ["Ga", 0.0, 0.5, 0.1123], ["Ga", 0.1667, 0.8333, 0.1123], ["Ga", 0.0, 0.0, 0.1123], ["Ga", 0.1667, 0.3333, 0.1123], ["Ga", 0.3333, 0.6667, 0.1123], ["Ga", 0.3333, 0.1667, 0.1123], ["Ga", 0.5, 0.5, 0.1123], ["Ga", 0.6667, 0.8333, 0.1123], ["Ga", 0.5, 0.0, 0.1123], ["Ga", 0.6667, 0.3333, 0.1123], ["Ga", 0.8333, 0.6667, 0.1123], ["Ga", 0.8333, 0.1667, 0.1123], ["N", 0.1667, 0.6667, 0.1261], ["N", 0.3333, 1.0, 0.1261], ["N", 0.1667, 0.1667, 0.1261], ["N", 0.3333, 0.5, 0.1261], ["N", 0.5, 0.8333, 0.1261], ["N", 0.5, 0.3333, 0.1261], ["N", 0.6667, 0.6667, 0.1261], ["N", 0.8333, 1.0, 0.1261], ["N", 0.6667, 0.1667, 0.1261], ["N", 0.8333, 0.5, 0.1261], ["N", 0.0, 0.8333, 0.1261], ["N", 1.0, 0.3333, 0.1261], ["Ga", 0.1667, 0.6667, 0.1684], ["Ga", 0.3333, 1.0, 0.1684], ["Ga", 0.1667, 0.1667, 0.1684], ["Ga", 0.3333, 0.5, 0.1684], ["Ga", 0.5, 0.8333, 0.1684], ["Ga", 0.5, 0.3333, 0.1684], ["Ga", 0.6667, 0.6667, 0.1684], ["Ga", 0.8333, 1.0, 0.1684], ["Ga", 0.6667, 0.1667, 0.1684], ["Ga", 0.8333, 0.5, 0.1684], ["Ga", 0.0, 0.8333, 0.1684], ["Ga", 1.0, 0.3333, 0.1684], ["N", 0.0, 0.5, 0.1822], ["N", 0.1667, 0.8333, 0.1822], ["N", 0.0, 0.0, 0.1822], ["N", 0.1667, 0.3333, 0.1822], ["N", 0.3333, 0.6667, 0.1822], ["N", 0.3333, 0.1667, 0.1822], ["N", 0.5, 0.5, 0.1822], ["N", 0.6667, 0.8333, 0.1822], ["N", 0.5, 0.0, 0.1822], ["N", 0.6667, 0.3333, 0.1822], ["N", 0.8333, 0.6667, 0.1822], ["N", 0.8333, 0.1667, 0.1822], ["Ga", 0.0, 0.5, 0.2245], ["Ga", 0.1667, 0.8333, 0.2245], ["Ga", 0.0, 0.0, 0.2245], ["Ga", 0.1667, 0.3333, 0.2245], ["Ga", 0.3333, 0.6667, 0.2245], ["Ga", 0.3333, 0.1667, 0.2245], ["Ga", 0.5, 0.5, 0.2245], ["Ga", 0.6667, 0.8333, 0.2245], ["Ga", 0.5, 0.0, 0.2245], ["Ga", 0.6667, 0.3333, 0.2245], ["Ga", 0.8333, 0.6667, 0.2245], ["Ga", 0.8333, 0.1667, 0.2245], ["N", 0.1667, 0.6667, 0.2384], ["N", 0.3333, 1.0, 0.2384], ["N", 0.1667, 0.1667, 0.2384], ["N", 0.3333, 0.5, 0.2384], ["N", 0.5, 0.8333, 0.2384], ["N", 0.5, 0.3333, 0.2384], ["N", 0.6667, 0.6667, 0.2384], ["N", 0.8333, 1.0, 0.2384], ["N", 0.6667, 0.1667, 0.2384], ["N", 0.8333, 0.5, 0.2384], ["N", 0.0, 0.8333, 0.2384], ["N", 1.0, 0.3333, 0.2384], ["H", 0.3333, 1.0, 0.2604], ["H", 0.1667, 0.1667, 0.2604], ["H", 0.3333, 0.5, 0.2604], ["H", 0.5, 0.8333, 0.2604], ["H", 0.6667, 0.6667, 0.2604], ["H", 0.6667, 0.1667, 0.2604], ["H", 0.8333, 0.5, 0.2604], ["H", 0.0, 0.8333, 0.2604], ["H", 1.0, 0.3333, 0.2604], ["O", 0.2083, 0.7387, 0.6964], ["O", 0.6438, 0.2211, 0.8766], ["O", 0.8348, 0.9567, 0.6903], ["O", 0.9518, 0.9891, 0.9598], ["Al", 0.1378, 0.67, 0.9385], ["O", 0.6545, 0.3247, 0.649], ["O", 0.5983, 0.0793, 0.7972], ["O", 0.2944, 0.0365, 0.7922], ["N", 0.8009, 0.1617, 0.7423], ["N", 0.2131, 0.3544, 0.9566], ["N", 0.3352, 0.4307, 0.9], ["Y", 0.3702, 0.7477, 0.724], ["Al", 0.8233, 0.3013, 0.8688], ["O", 0.674, 0.327, 0.9587], ["Al", 0.7299, 0.8636, 0.723], ["N", 0.5649, 0.2274, 0.7472], ["Al", 0.0471, 0.5302, 0.8837], ["Y", 0.8261, 0.502, 0.6782], ["O", 0.848, 0.328, 0.692], ["Al", 0.3615, 0.5267, 0.9399], ["O", 0.2393, 0.0731, 0.7275], ["Al", 0.3219, 0.4207, 0.6655], ["Y", 0.2258, 0.0196, 0.673], ["O", 0.2161, 0.9953, 0.9139], ["Al", 0.793, 0.9845, 0.9424], ["O", 0.8047, 0.5163, 0.7308], ["O", 0.5054, 0.6086, 0.8559], ["O", 0.0878, 0.266, 0.7692], ["O", 0.0185, 0.6846, 0.7755], ["O", 0.4985, 0.3163, 0.9049], ["O", 0.3934, 0.5525, 0.6921], ["O", 0.3182, 0.8169, 0.9195], ["O", 0.4504, 0.8228, 0.8703], ["O", 0.853, 0.0859, 0.7991], ["O", 0.8483, 0.9487, 0.9078], ["O", 0.8625, 0.9346, 0.7506], ["O", 0.096, 0.8273, 0.8457], ["Al", 0.5083, 0.4873, 0.8834], ["Y", 0.872, 0.6773, 0.8662], ["Y", 0.0261, 0.2832, 0.8217], ["O", 0.0264, 0.6765, 0.9048], ["Al", 0.9063, 0.1067, 0.7622], ["O", 0.8278, 0.6934, 0.6502], ["O", 0.4525, 0.1236, 0.6911], ["Al", 0.4127, 0.9763, 0.7875], ["N", 0.1464, 0.8164, 0.9604], ["O", 0.1678, 0.3526, 0.6456], ["O", 0.5449, 0.8836, 0.6947], ["O", 0.0189, 0.5532, 0.6482], ["Al", 0.4913, 0.8354, 0.9423], ["Y", 0.1222, 0.9111, 0.7624], ["O", 0.5004, 0.5118, 0.9586], ["O", 0.7582, 0.6509, 0.8253], ["O", 0.5298, 0.3963, 0.85], ["O", 0.6364, 0.9721, 0.9189], ["Y", 0.2718, 0.2233, 0.926], ["Al", 0.7724, 0.8014, 0.6683], ["Al", 0.6996, 0.2129, 0.7672], ["Al", 0.142, 0.4511, 0.7674], ["Al", 0.5424, 0.5495, 0.7052], ["Al", 0.934, 0.3106, 0.7221], ["Al", 0.7105, 0.0518, 0.8228], ["O", 0.3341, 0.1296, 0.961], ["O", 0.0708, 0.2791, 0.7101], ["O", 0.6383, 0.8715, 0.8277], ["Al", 0.329, 0.6854, 0.8945], ["O", 0.4701, 0.4459, 0.6453], ["O", 0.6484, 0.8524, 0.9624], ["O", 0.1763, 0.2448, 0.8432], ["Al", 0.4837, 0.5929, 0.7621], ["O", 0.828, 0.1555, 0.9568], ["O", 0.308, 0.5494, 0.753], ["N", 0.8326, 0.1492, 0.8539], ["O", 0.5028, 0.5899, 0.7994], ["O", 0.375, 0.9318, 0.7485], ["Al", 0.9103, 0.5182, 0.7597], ["Al", 0.9245, 0.0671, 0.8769], ["Al", 0.5061, 0.249, 0.8698], ["O", 0.0273, 0.5164, 0.9602], ["O", 0.8317, 0.6726, 0.9603], ["Al", 0.4859, 0.2974, 0.6658], ["O", 0.8201, 0.1533, 0.6462], ["Y", 0.0237, 0.3393, 0.9377], ["O", 0.043, 0.0192, 0.6477], ["O", 0.3348, 0.6926, 0.6457], ["O", 0.4664, 0.6919, 0.9166], ["O", 0.0756, 0.3985, 0.8645], ["Y", 0.6678, 0.5034, 0.9364], ["O", 0.5977, 0.4246, 0.6936], ["O", 0.5725, 0.7606, 0.7451], ["O", 0.0313, 0.9713, 0.7944], ["O", 0.9075, 0.4915, 0.8563], ["O", 0.6415, 0.8024, 0.6452], ["N", 0.6931, 0.6241, 0.8953], ["Y", 0.2589, 0.2928, 0.7308], ["Y", 0.0941, 0.6597, 0.8186], ["Y", 0.6414, 0.8123, 0.8839], ["O", 0.5214, 0.982, 0.6441], ["Y", 0.9907, 0.1645, 0.6698], ["O", 0.35, 0.6717, 0.9617], ["Al", 0.62, 0.3988, 0.734], ["O", 0.0696, 0.1924, 0.8985], ["O", 0.3096, 0.2737, 0.6851], ["Al", 0.1814, 0.6958, 0.6602], ["Y", 0.2689, 0.8915, 0.8774], ["O", 0.1854, 0.844, 0.6446], ["O", 0.9143, 0.9342, 0.8531], ["Y", 0.4144, 0.7086, 0.8286], ["O", 0.1697, 0.5532, 0.914], ["Al", 0.1863, 0.3371, 0.8761], ["Al", 0.4158, 0.0931, 0.7294], ["Y", 0.6636, 0.1817, 0.9261], ["Y", 0.8187, 0.8591, 0.8073], ["O", 0.471, 0.9822, 0.9591], ["Al", 0.3024, 0.9647, 0.9454], ["O", 0.1446, 0.5, 0.8034], ["O", 0.2049, 0.662, 0.8636], ["Y", 0.9842, 0.8401, 0.9336], ["O", 0.6969, 0.7084, 0.7009], ["O", 0.3596, 0.097, 0.8582], ["O", 0.0284, 0.4691, 0.7432], ["O", 0.8813, 0.3518, 0.905], ["N", 0.4976, 0.4633, 0.7409], ["O", 0.3225, 0.8119, 0.8051], ["Al", 0.5769, 0.5464, 0.8285], ["O", 0.3664, 0.1604, 0.6419], ["Al", 0.5034, 0.8269, 0.6587], ["Y", 0.6552, 0.126, 0.6796], ["Y", 0.1765, 0.0507, 0.83], ["O", 0.8207, 0.3769, 0.7835]]}, "definitions": "The barrier for holes is the channel's valence edge less the insulator's, and that for electrons is the insulator's conduction edge less the channel's. By our own rule, the glass's valence edge passes over one filled level for every 20 anions, which in oxides usually puts it 0.2 to 0.7 eV under the highest, and with nitrogen can put it further. Its conduction edge passes over up to as many empty levels that are spread over fewer than ten atoms.", "run_times": ["r²SCAN and HSE06 on the channel's crystal (4 atoms): 11 s on 16 vCPUs (Intel Xeon).", "melt, quench and vibrations of the glass with PET-MAD, 6 runs (114 atoms): 3,074 to 3,183 s each on 4 vCPUs (AMD EPYC).", "r²SCAN relaxation of the glass in the DFT code, 6 runs (114 atoms): 112 to 227 s each on 16 vCPUs (AMD EPYC).", "levels of the glass in the DFT code, once with HSE06 and twice with dielectric-dependent PBE0, 6 runs (114 atoms): 201 to 405 s each on 16 vCPUs (AMD EPYC, Intel Xeon).", "melt and quench of the insulator on the channel with PET-MAD, 10 runs (298 atoms): 1,437 to 3,565 s each on 16 vCPUs (AMD EPYC).", "r²SCAN relaxation of the stack in the DFT code, 10 runs (388 atoms): 409 to 1,476 s each on 16 vCPUs (AMD EPYC, Intel Xeon)."]}